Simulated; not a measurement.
{"formula": "Fe2Sn(PO4)3", "space_group": "R-3c", "property": "lattice thermal conductivity", "of": {"temperature_K": 600}, "method": {"name": "the phonons' Boltzmann equation by relaxation times, with three-phonon and isotope scattering but none by spins, and wave-like tunnelling between branches, on forces from r²SCAN+U", "program": "The DFT code and phono3py 4.13, with our own scripts for the force constants", "known_error": "In our tests near 300 K, some in PBEsol, crystals that were too anharmonic for this method or had imaginary modes came out at 0.3 to 4 times the measured value."}, "notes": ["The crystal is taken as perfectly ordered, and any mixing of its elements on one kind of site, as in a solid solution, would usually lower the conductivity, and greatly if their masses differ widely.", "The forces are those of the antiferromagnetic state that was calculated, at 0 K. Heat that the spins carry is left out, and so is their scattering of phonons. That scattering would lower the lattice's part, above all where the spins are disordered. In our test at 300 K, MnF₂, MnO and MnTe, and NiO and Fe₂O₃ with a U, came out at 0.7 to 1.4 times their measured conductivities, but Cr₂O₃ at 3.4 times.", "An element's sites are numbered in the order in which the structure lists them.", "Wavevectors q are in the reciprocal axes of the conventional cell.", "The values leave out spin–orbit coupling.", "The remaining notes are on the crystal's structure and ground state.", "In our tests on oxides, the gap in r²SCAN with a U missed measured ones by 0.5 eV on average, and was about as often too wide as too narrow.", "r²SCAN+U can choose the wrong magnetic order, or give one to a crystal that really has none."], "caution": "Some of these results are doubtful; see the notes after them.", "values": {"conductivity_W_per_m_K": null}, "structure": {"cell": {"a": 8.605, "c": 21.36}, "sites": [["Fe", "12c", 0, 0, 0.1486], ["Sn", "6b", 0, 0, 0], ["P", "18e", 0.2931, 0, 0.25], ["O", "36f", 0.0001, 0.1976, 0.1905], ["O", "36f", 0.017, 0.1822, 0.9204]], "relaxed_in": "r²SCAN+U (U = 2.5 eV on Fe)", "starting_structure": "a calculated one from the Alexandria database"}, "ground_state": {"method": "r²SCAN+U", "program": "dft", "energy_above_hull_meV_per_atom": 101, "magnetic_order": "antiferromagnetic"}, "notes_on_the_results": {"notes": ["The conductivity isn't settled, since the fitted force constants give imaginary phonons, among them one of 43i cm⁻¹ at q = (0, 0, 1), a wave that triples the cell (in the Brillouin zone of R-3c), with 71% of its kinetic energy on O (47% on O2 and 24% on O1) and 12% on Sn. That may be the fit's error or a real instability.", "With the imaginary modes simply left out, phono3py gives 1.3 W/(m K) at 600 K, as a mean over directions, with principal values from 1.2 to 1.3. That is by relaxation times and tunnelling, and without four-phonon scattering. It may be far off, and counts as no value. In our test in DFT, five real crystals with modes of up to 110i cm⁻¹ came out at 0.3 to 1.9 times their measured conductivities.", "A separate calculation of its harmonic spectrum, by frozen waves, found no imaginary mode at its own wavevectors."]}, "run_times": {"this_property": ["Drawing of randomly displaced supercells: 3 s on 4 vCPUs (Intel Xeon).", "r²SCAN+U single point, 44 runs (spin-polarised): from 1.7 min (144 atoms, 9 k-points) to 24 min (180 atoms, 12 k-points) on 16 vCPUs, summing to 5.9 h.", "PBEsol+U single point, 2 runs (36 atoms, 3×3×3 k-mesh, spin-polarised): 16 to 20 s each on 4 vCPUs (Intel Xeon).", "PBEsol+U single point, 2 runs (36 atoms, spin-polarised): 15 s (128 k-points) and 24 s (108 k-points) on 16 vCPUs.", "PBEsol+U search for the lowest filling of the orbitals (36 atoms, 9 k-points, spin-polarised, light settings): 13 s on 4 vCPUs (Intel Xeon).", "PBEsol+U relaxation (36 atoms, 50 k-points, spin-polarised, 6 steps): 29 s on 16 vCPUs (Intel Xeon).", "PBEsol+U single point with band energies, 3 runs (36 atoms, 108 k-points, spin-polarised): from 19 s (bands at 28 k-points) to 1.7 min (bands at 69 k-points) on 16 vCPUs, summing to 2.5 min.", "PBEsol+U DFPT permittivity and Born charges with their ground state (36 atoms, 108 k-points, further k-points of its own for the field's response, spin-polarised): 3.1 min on 16 vCPUs (Intel Xeon).", "phono3py, harmonic phonons, after a fit of force constants to given forces (36 atoms, 225 q-points): 2.3 min on 16 vCPUs (AMD EPYC).", "phono3py, phonon Boltzmann transport by relaxation times with three-phonon scattering, after a fit of force constants to given forces (36 atoms, 225 q-points): 6.2 min on 16 vCPUs (AMD EPYC).", "Together these used 99 vCPU-hours."]}}